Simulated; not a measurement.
{"formula": "C20H18", "space_group": "P-1", "property": "orbital make-up of the electronic states", "method": {"name": "r²SCAN+rVV10, with Löwdin's projections of the states", "program": "our DFT code", "known_error": "In our tests on 61 crystals, our DFT code and VASP agreed within 0.05 eV on a centre and 1 point on a share nine times in ten, but another choice of orbitals often changes a share by 10 to 60% of itself, and typically moves a centre by 0.1 eV, or by 0.3 for an early metal's d and 0.7 for a metal's p."}, "notes": ["Our DFT code projects the states on free atoms' orbitals, made orthogonal by Löwdin's method, and our own script averages over energy, so counts and shares are approximate.", "A shell's centre is the mean energy of the middle 80% of its filled states, over all its element's atoms, and its marks are the means around their 10% and 90% points. Its count includes its share of the bonds, so a formally empty shell has one too.", "Energies are from the valence-band top, and states are counted down to −12 eV, or −17 for C 2p. A shell may have gaps between its marks, so its centre is a mean and needn't be a level. Weight in a distant band can pull a mark far out, and the centre too.", "The shares of the highest filled and the lowest empty state are means over any states that are degenerate with them. Those within 0.3 eV can differ, since a flatter band nearby can outweigh that state.", "The rest of the states lies in shells that aren't named, such as most elements' outer s, or in no orbital, as between the atoms.", "The remaining notes are on the crystal's structure and ground state.", "In a crystal of molecules, the gap in r²SCAN+rVV10 was typically 35 to 45% narrower than by G₀W₀ in our tests."], "structure": {"cell": {"a": 5.892, "b": 9.517, "c": 12.77, "alpha": 72.08, "beta": 86.2, "gamma": 79.37}, "sites": [["C", "2i", 0.0008, 0.2527, 0.4265], ["C", "2i", 0.0349, 0.8724, 0.1496], ["C", "2i", 0.0446, 0.7188, 0.1954], ["C", "2i", 0.0598, 0.4141, 0.381], ["C", "2i", 0.1258, 0.2024, 0.5384], ["C", "2i", 0.1512, 0.1496, 0.3707], ["C", "2i", 0.1891, 0.3913, 0.1305], ["C", "2i", 0.2167, 0.9391, 0.1646], ["C", "2i", 0.236, 0.6292, 0.2559], ["C", "2i", 0.25, 0.4611, 0.2989], ["C", "2i", 0.27, 0.3363, 0.0436], ["C", "2i", 0.3053, 0.395, 0.4198], ["C", "2i", 0.34, 0.3933, 0.2092], ["C", "2i", 0.3675, 0.133, 0.4038], ["C", "2i", 0.3641, 0.224, 0.4825], ["C", "2i", 0.3441, 0.7136, 0.8888], ["C", "2i", 0.4064, 0.8513, 0.2262], ["C", "2i", 0.4161, 0.6973, 0.2712], ["C", "2i", 0.425, 0.6564, 0.8027], ["C", "2i", 0.5039, 0.2823, 0.0338], ["H", "2i", 0.006, 0.4308, 0.1385], ["H", "2i", 0.0988, 0.3328, 0.8146], ["H", "2i", 0.1148, 0.0596, 0.8976], ["H", "2i", 0.066, 0.2764, 0.5888], ["H", "2i", 0.0706, 0.4966, 0.6052], ["H", "2i", 0.0953, 0.1098, 0.3076], ["H", "2i", 0.1168, 0.0864, 0.5856], ["H", "2i", 0.1837, 0.749, 0.5706], ["H", "2i", 0.1488, 0.3344, 0.9839], ["H", "2i", 0.1613, 0.7547, 0.8959], ["H", "2i", 0.2115, 0.0588, 0.1288], ["H", "2i", 0.3056, 0.6534, 0.7426], ["H", "2i", 0.3484, 0.4702, 0.4615], ["H", "2i", 0.4349, 0.3711, 0.6813], ["H", "2i", 0.4327, 0.7615, 0.0336], ["H", "2i", 0.4524, 0.097, 0.761], ["H", "2i", 0.5221, 0.0771, 0.373], ["H", "2i", 0.5125, 0.1948, 0.5363]], "relaxed_in": "r²SCAN+rVV10", "starting_structure": "a measured one from the Crystallography Open Database"}, "values": {"filled_shells": {"C 2p": {"electrons_per_atom": 3.1, "centre_eV": -4.98, "lower_mark_eV": -11.1, "upper_mark_eV": -1.1}, "H 1s": {"electrons_per_atom": 0.7, "centre_eV": -5.81, "lower_mark_eV": -9.7, "upper_mark_eV": -2.9}}, "shares_within_0.3_eV_of_the_valence_band_top_percent": {"C 2p": 95, "H 1s": 2, "the rest": 3}, "shares_within_0.3_eV_of_the_conduction_band_bottom_percent": {"C 2p": 90, "H 1s": 2, "the rest": 8}, "shares_of_the_highest_filled_state_percent": {"C 2p": 96, "H 1s": 2, "the rest": 2}, "shares_of_the_lowest_empty_state_percent": {"C 2p": 89, "H 1s": 2, "the rest": 9}}, "ground_state": {"method": "r²SCAN+rVV10", "program": "our DFT code", "energy_above_hull_meV_per_atom": 206, "magnetic_order": "none"}, "notes_on_the_results": {"notes": ["The remaining notes are on the crystal's structure and ground state.", "Its volume ends 8% smaller than in the measured structure from which it began. The calculation leaves out thermal and zero-point expansion."]}, "run_times": {"this_property": ["Our DFT code, r²SCAN+rVV10 single point with density of states (76 atoms, 45 k-points, 350-point k-mesh for the density of states): 14 min on 16 vCPUs (Intel Xeon)."]}}